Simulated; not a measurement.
{"formula": "Na3Tl5I8", "space_group": "R-3m", "property": "electric field gradients and quadrupole couplings", "method": {"name": "r²SCAN+rVV10", "program": "dft", "known_error": "In our tests on 74 crystals, 83 quadrupole couplings of various elements lay typically 10% from the measured ones, and within 25% four times in five, though small ones can be far off."}, "notes": ["The gradients are for atoms at rest. Vzz is the tensor's principal value of largest size. A coupling is the size of eQVzz/h, for the isotope's tabulated quadrupole moment Q (Stone, IAEA, INDC(NDS)-0833, 2021). A site's number counts its element's sites in the structure's order.", "Spin–orbit coupling is left out, which can move the gradients at and beside Tl and I. In our tests it moved some heavy elements' by next to nothing, and Bi's in Bi₂Se₃ by over half.", "We haven't compared a gradient at Tl1, Tl2 and Tl3 with measurement, so the known error doesn't cover it.", "The remaining notes are on the crystal's structure and ground state.", "Without spin–orbit coupling, the gap in r²SCAN+rVV10 of a halide of Tl or Pb is typically about 10% too narrow.", "With spin–orbit coupling a gap in r²SCAN+rVV10 is usually too narrow, so it needn't be nearer the real one than the gap without."], "structure": {"cell": {"a": 9.493, "c": 23.829}, "sites": [["Na", "9d", 0.5, 0, 0.5], ["Tl", "3a", 0, 0, 0], ["Tl", "3b", 0, 0, 0.5], ["Tl", "9e", 0.5, 0, 0], ["I", "6c", 0, 0, 0.2416], ["I", "18h", 0.1604, 0.8396, 0.0895]], "relaxed_in": "r²SCAN+rVV10", "starting_structure": "a calculated one from the Alexandria database"}, "values": {"sites": {"Na": {"Vzz_1e21_V_per_m2": -0.08, "asymmetry": 0.78, "isotope": "23Na", "quadrupole_coupling_size_MHz": 0.2, "highest_NQR_line_MHz": 0.11}, "Tl1": {"Vzz_1e21_V_per_m2": -3.11, "asymmetry": 0.0}, "Tl2": {"Vzz_1e21_V_per_m2": 1.84, "asymmetry": 0.0}, "Tl3": {"Vzz_1e21_V_per_m2": -1.99, "asymmetry": 0.47}, "I1": {"Vzz_1e21_V_per_m2": 1.47, "asymmetry": 0.0, "Vzz_axis": "along c", "isotope": "127I", "quadrupole_coupling_size_MHz": 24.4, "highest_NQR_line_MHz": 7.33}, "I2": {"Vzz_1e21_V_per_m2": 1.56, "asymmetry": 0.66, "Vzz_axis": "at 67° to its shortest bond (to Na)", "isotope": "127I", "quadrupole_coupling_size_MHz": 25.9, "highest_NQR_line_MHz": 7.25}}}, "ground_state": {"method": "r²SCAN+rVV10", "program": "dft", "energy_above_hull_meV_per_atom": 25, "magnetic_order": "none"}, "notes_on_the_results": {"notes": ["By Löwdin's projections, I1's p orbital along the axis of Vzz holds 1.81 electrons, and the two across it 1.83 each on average; I2's p orbital along the axis of Vzz holds 1.76 electrons, and the two across it 1.81 each on average. These counts move charge from anions to cations, so they compare only between sites with like neighbours, and to about 0.03 electron. In our tests an imbalance of under 0.2 electron followed the gradient poorly."]}, "run_times": {"this_property": ["r²SCAN+rVV10 single point with electric field gradients (16 atoms, 4×4×4 k-mesh): 48 s on 4 vCPUs (Intel Xeon).", "r²SCAN+rVV10 single point (16 atoms, 4×4×4 k-mesh): 64 s on 4 vCPUs (Intel Xeon).", "Together these used 7.5 vCPU-minutes."]}}